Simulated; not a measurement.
{"formula": "MnIrSn", "space_group": "F-43m", "property": "relaxed structure and ground state", "method": {"name": "optB88-vdW", "program": "VASP 6.6.1", "in_general": "The crystal is relaxed with density functional theory in VASP, a plane-wave PAW code, using optB88-vdW, a nonlocal van der Waals functional, with spin. DFT starts from a learned potential's guess (PET-MAD or PET-OMat) where that lies near the starting structure, and from the starting structure too where the guess goes far. A few collinear magnetic orders are tried wherever a moment survives, and the relaxation keeps the starting symmetry unless such an order lowers it. All this is at 0 K, for perfectly ordered crystals, without zero-point energy, spin–orbit coupling or a Hubbard U. VASP gives the energies, forces and stresses, and our own optimiser moves the atoms and the cell, with the stress corrected for the finite cutoff.", "caveats": ["This functional's exchange is a GGA's, which makes a magnetic insulator's gap far too narrow, or closes it. In our test rev-vdW-DF2 gave NiCl₂ 1.0 eV, where HSE06 gave 4.2."]}, "notes": ["This functional's exchange is a GGA's, which makes a magnetic insulator's gap far too narrow, or closes it. In our test rev-vdW-DF2 gave NiCl₂ 1.0 eV, where HSE06 gave 4.2."], "caution": "Some of these results are doubtful; see the notes after them.", "values": {"volume_Å3_per_atom": 19.3, "density_g_per_cm3": 10.49, "formation_energy_eV_per_atom": -0.123, "band_gap_eV": 0.0, "magnetic_order": "antiferromagnetic", "net_spin_moment_μB_per_formula_unit": 0.0, "largest_atomic_spin_moment_μB": 3.5}, "structure": {"cell": {"a": 6.141}, "sites": [["Mn", "4a", 0, 0, 0], ["Ir", "4c", 0.25, 0.25, 0.25], ["Sn", "4b", 0.5, 0.5, 0.5]], "relaxed_in": "optB88-vdW", "starting_structure": "a calculated one from the Open Quantum Materials Database", "before_relaxation": {"space_group": "F-43m", "cell": {"a": 6.149}, "sites": [["Mn", "4a", 0, 0, 0], ["Ir", "4c", 0.25, 0.25, 0.25], ["Sn", "4b", 0.5, 0.5, 0.5]]}}, "notes_on_the_results": {"notes": ["Relaxed MnIrSn: space group F-43m, 3 atoms in the primitive cell, 19.30 Å³ per atom, 10.49 g/cm³", "Neighbours: Mn has 4 Ir at 2.66 Å and 6 Sn at 3.07 Å. Ir has 4 Mn at 2.66 Å and 4 Sn at 2.66 Å. Sn has 4 Ir at 2.66 Å and 6 Mn at 3.07 Å.", "Formation energy: −0.123 eV per atom, from antiferromagnetic γ-Mn (space group I4/mmm, not its usual form), fcc Ir (space group Fm-3m) and grey Sn (space group Fd-3m).", "Magnetism: antiferromagnetic, with no net moment. Spins are opposed in half of the Mn–Mn pairs at 4.34 Å and in all at 6.14 Å. The spins form alternating (111) layers, 3.5 Å apart. The moments within atomic spheres, whose radii are about 0.4 of each atom's shortest bond and so grow with it, are Mn ±3.50, Ir ±0.04 μB.", "This is the lowest state found from six collinear starts. On the structure relaxed from parallel spins, rougher runs with fewer k-points give the states these energies in meV per Mn, by the share of Mn–Mn pairs that are opposed: 2/3 at 4.35 Å and 1/3 at 6.16 Å, −153; 2/3 at 4.35 Å and none at 6.16 Å, −152; this order (half at 4.35 Å and all at 6.16 Å), −149; 7/12 at 4.35 Å and half at 6.16 Å, −134; parallel, 0. With each relaxed and with the full k-points, this state lies 158 meV per Mn below parallel spins. The order that is lowest in the list ends 6.5 meV per Mn above this one. The list leaves out further states, from −100 up.", "This order shifts atoms by up to 0.04 Å, which is averaged out in the structure above.", "Band gap (optB88-vdW): none, so it is a metal. The density of states at the Fermi level, averaged over about 0.1 eV, is 0.58 per eV per atom."]}, "run_times": {"this_calculation": ["The learned potential PET-OMat, first guess at the structure, which DFT may not use (3 atoms): 10 s on 4 vCPUs (AMD EPYC).", "VASP, optB88-vdW single point, 12 runs (spin-polarised): from 23 s (3 atoms, 5×5×5 k-mesh, light settings) to 5.3 min (12 atoms, 200 k-points) on 16 vCPUs, summing to 27 min.", "The learned potential PET-OMat, finite-difference Hessian to precondition DFT's relaxation, 4 runs: from 9 s (12 atoms) to 12 s (6 atoms) on 4 vCPUs (AMD EPYC), summing to 42 s.", "VASP, optB88-vdW relaxation, 4 runs (spin-polarised): from 85 s (3 atoms, 7×7×7 k-mesh, 3 steps) to 14 min (12 atoms, 200 k-points, 3 steps) on 16 vCPUs, summing to 24 min.", "VASP, optB88-vdW single point with band energies (6 atoms, 500 k-points, bands at 98 k-points, spin-polarised): 5.9 min on 16 vCPUs (Intel Xeon).", "Together these used 15 vCPU-hours."]}}